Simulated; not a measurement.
{"formula": "Ta2V3Ge", "space_group": "R-3m", "property": "orbital make-up of the electronic states", "method": {"name": "r²SCAN, with Löwdin's projections of the states", "program": "our DFT code", "known_error": "In our tests on 61 crystals, our DFT code and VASP agreed within 0.05 eV on a centre and 1 point on a share nine times in ten, but another choice of orbitals often changes a share by 10 to 60% of itself, and typically moves a centre by 0.1 eV, or by 0.3 for an early metal's d and 0.7 for a metal's p."}, "notes": ["Our DFT code projects the states on free atoms' orbitals, made orthogonal by Löwdin's method, and our own script averages over energy, so counts and shares are approximate.", "A shell's centre is the mean energy of the middle 80% of its filled states, over all its element's atoms, and its marks are the means around their 10% and 90% points. Its count includes its share of the bonds, so a formally empty shell has one too.", "Energies are from the Fermi level, and states are counted down to −17 eV. A shell may have gaps between its marks, so its centre is a mean and needn't be a level. Weight in a distant band can pull a mark far out, and the centre too.", "Densities of states are of both spins, and are converged to about 5%, except beside narrow peaks and in dips. Those at the Fermi level are averaged over about 0.1 eV, so beside a steep edge they take in its tail.", "The rest of the states lies in shells that aren't named, such as most elements' outer s, or in no orbital, as between the atoms. Most metals' empty p shells aren't projected on, so their neighbours' counts and shares take in part of that weight.", "These states are calculated without spin–orbit coupling, which would split Ta 5d."], "caution": "The crystal's structure or ground state is in some doubt; see the notes after the results.", "values": {"filled_shells": {"Ta 5d": {"electrons_per_atom": 4.0, "centre_eV": -1.76, "lower_mark_eV": -4.3, "upper_mark_eV": -0.4}, "V 3d": {"electrons_per_atom": 4.0, "centre_eV": -1.46, "lower_mark_eV": -3.5, "upper_mark_eV": -0.3}, "Ge 4s": {"electrons_per_atom": 1.3, "centre_eV": -9.67, "lower_mark_eV": -10.4, "upper_mark_eV": -5.3}, "Ge 4p": {"electrons_per_atom": 3.1, "centre_eV": -3.87, "lower_mark_eV": -5.7, "upper_mark_eV": -1.7}}, "states_at_the_fermi_level_per_eV_per_atom": 0.84, "mean_states_per_eV_per_atom_in_ranges_from_the_fermi_level": {"−1.5 to 0 eV": 1.31, "−0.3 to 0 eV": 1.16, "0 to 0.3 eV": 0.83, "0 to 1.5 eV": 0.57}, "shares_at_the_fermi_level_percent": {"V 3d": 61, "Ta 5d": 23, "Ge 4p": 2, "the rest": 13}, "states_at_the_fermi_level_per_eV_per_atom_of_its_element": {"Ta 5d": 0.58, "V 3d": 1.01, "Ge 4s": 0.024, "Ge 4p": 0.12}}, "structure": {"cell": {"a": 4.958, "c": 12.636}, "sites": [["Ta", "6c", 0, 0, 0.3747], ["V", "9d", 0.5, 0, 0.5], ["Ge", "3a", 0, 0, 0]], "relaxed_in": "r²SCAN", "starting_structure": "a calculated one from the Alexandria database"}, "ground_state": {"method": "r²SCAN", "program": "our DFT code", "energy_above_hull_meV_per_atom": 31, "magnetic_order": "none"}, "notes_on_the_results": {"notes": ["Within 1.5 eV of the Fermi level the density of states, per eV and atom and averaged over about 0.1 eV, is highest (1.65) at −1.15 eV. It stays above half of that from −1.88 to +0.03 eV, which reaches beyond those 1.5 eV. Within 1.5 eV of the Fermi level it is lowest (0.12) at +0.80 eV.", "The remaining notes are on the crystal's structure and ground state.", "Another structure of this formula, one from the Materials Project in space group P6_3/mmc, lies 14 meV per atom below the crystal."]}, "run_times": {"this_property": ["Our DFT code, r²SCAN single point with density of states (6 atoms, 9×9×9 k-mesh, 16×16×16 k-mesh for the density of states): 14 s on 16 vCPUs (Intel Xeon)."]}}